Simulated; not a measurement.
{"formula": "Bi2Te3", "space_group": "R-3m", "property": "a dopant's or impurity's charge states, levels and formation energy", "of": {"defect": "interstitial B"}, "series": ["Guests between the atoms in Bi2Te3 (R-3m)", "B between the atoms in different crystals"], "results": {"r²SCAN+rVV10": {"method": {"name": "r²SCAN+rVV10 supercell at one k-point, searched from several starting structures in PBEsol, corrected for its size, and set against HSE06's band edges, with the energies of the states that are stable or nearly so from a larger supercell of 95 atoms at four k-points", "program": "VASP 6.6.1 for the supercells and the alignment of the band edges, and our DFT code for the host's permittivities, gap in HSE06 and competing phases, with our own scripts for the search, the relaxations and the size correction", "known_error": "As it's run here, against 10 measured levels of interstitials (all in Si or Ge), this method was 0.08 eV off on average, or 7% of the gap (18% at worst), where guessing mid-gap is 27% off. Any that it didn't find in the gap (2) count as at its edge. That passed our mark. For impurities of all sorts it missed our pass mark in Ge, since it lacked over a fifth of the levels and it often mistook the change from one guest to another: 29 levels were 24% of the gap off on average, and mostly too high. The tests of the method as it's run here weren't blind: the calculation, and our rules for which values count, were refined after results on those cases had been seen, though nothing was fitted to them. Formation energies were checked only for 8 interstitial 3d metals in Si, and were 0.43 eV (16%) from measured ones on average, and mostly too low.", "formation_energies": "They are VASP's, all lowered by 0.05 eV, which is our DFT code's difference from it on single points at a charge of +3, each with its own elements. That is because VASP's PAW files here are lighter."}, "values": {"host_band_gap_in_HSE06_eV": 0.84, "stable_charges": [3, 1, 0], "transition_levels": [{"charges": "+3/+1", "above_valence_band_eV": 0.47, "below_conduction_band_eV": 0.38}, {"charges": "+1/0", "rests_on": "a hydrogen-like model with r²SCAN's band mass", "above_valence_band_eV": 0.84, "below_conduction_band_eV": 0.0, "kind": "shallow donor"}], "formation_energy_with_fermi_level_at_valence_band_top_eV": {"+3": 0.99, "+2": 1.66, "+1": 1.92, "0": 2.77, "-3": 5.6}, "formation_energy_with_fermi_level_in_mid_gap_eV": 2.25, "growth_for_these_energies": {"favours_the_defect": "most", "chemical_potentials_from_elements_at_0_K_eV": {"B": 0.0}, "in_equilibrium_with": ["elemental B"]}, "capture_of_a_carrier": {"check_of_the_relaxation_energy": {"method": "r²SCAN+rVV10 in VASP, on its own structures, corrected for each cell's size", "in_the_first_supercell_at_one_k_point_eV": 0.51, "in_95_atoms_with_four_k_points_eV": 0.59}, "charge_before": 2, "captures": "electron", "zero_phonon_line_eV": 0.58, "relaxation_energy_eV": 0.51, "mean_phonon_energy_meV": null, "huang_rhys_factor": null, "classical_barrier_to_nonradiative_capture_eV": null, "emission_peak_if_radiative_eV": null, "emission_width_at_300_K_eV": null}}, "bader_charges": {"method": "Bader's partition of r²SCAN+rVV10's density in our DFT code, on VASP's structures and spins, in units of e. They are usually much smaller than formal charges.", "by_the_cell's_charge": {"+3": {"guest": 0.07, "nearest_neighbours": [{"element": "Te", "count": 4, "mean_charge": -0.26, "in_the_perfect_crystal": -0.42}]}, "+1": {"guest": -0.09, "nearest_neighbours": [{"element": "Bi", "count": 1, "mean_charge": 0.65, "in_the_perfect_crystal": 0.74}, {"element": "Te", "count": 3, "mean_charge": -0.45, "in_the_perfect_crystal": -0.65}]}}}, "second_code": {"method": "Our DFT code repeated the stable states in r²SCAN+rVV10 as single points on VASP's structures and spins, with its own PAW files and its own energies of the elements. It then searched each for a lower electronic state, with the spin free and the atoms held. The structures, the band edges, any change in a larger supercell and any hydrogen-like estimate are taken from the first calculation, so those aren't checked.", "levels_above_valence_band": {"(+3/+1)": {"VASP_eV": 0.47, "dft_eV": 0.46, "difference_as_percent_of_the_gap": -0.7}}, "formation_energy_from_the_elements_in_mid_gap": {"VASP_eV": 2.31, "dft_eV": 2.25, "difference_as_percent": -2.2}, "search_by_charge": {"+3": "It found no state more than 0.05 eV lower.", "+1": "It found no state more than 0.05 eV lower."}}}, "HSE06": {"method": {"name": "HSE06 supercell at one k-point, with the atoms relaxed from where r²SCAN+rVV10 left them after a search in PBEsol, and corrected for its size, with r²SCAN+rVV10's changes of energy in a larger supercell of 95 atoms at four k-points", "program": "Our DFT code, after the semilocal runs in VASP 6.6.1, with our own scripts for the search, the relaxations and the size correction", "known_error": "As it's run here, against 9 measured levels of interstitials (all in Si or Ge), this method was 0.13 eV off on average, or 12% of the gap (28% at worst), where guessing mid-gap is 26% off. Any that it didn't find in the gap (2) count as at its edge. That missed our pass mark, since it lacked over a fifth of the levels. It gave no value for 1 more. For impurities of all sorts it missed our pass mark in Ge, since it lacked over a fifth of the levels and it often mistook the change from one guest to another: 30 levels were 24% of the gap off on average, and mostly too high. The tests of the method as it's run here weren't blind: the calculation, and our rules for which values count, were refined after results on those cases had been seen, though nothing was fitted to them."}, "values": {"host_band_gap_eV": 0.86, "stable_charges": [3, 1, 0], "transition_levels": [{"charges": "+3/+1", "above_valence_band_eV": 0.5, "below_conduction_band_eV": 0.36}, {"charges": "+1/0", "rests_on": "a hydrogen-like model with r²SCAN's band mass", "above_valence_band_eV": 0.86, "below_conduction_band_eV": 0.0, "kind": "shallow donor"}]}}, "DD-RSH-CAM": {"method": {"name": "DD-RSH-CAM supercell at one k-point, with the atoms relaxed from where r²SCAN+rVV10 left them after a search in PBEsol, and corrected for its size, with r²SCAN+rVV10's changes of energy in a larger supercell of 95 atoms at four k-points", "program": "Our DFT code, after the semilocal runs in VASP 6.6.1, with our own scripts for the search, the relaxations and the size correction", "known_error": "As it's run here, against 9 measured levels of interstitials (all in Si or Ge), this method was 0.23 eV off on average, or 20% of the gap (54% at worst), and mostly too high, where guessing mid-gap is 26% off. Any that it didn't find in the gap (2) count as at its edge. That missed our pass mark, since it lacked over a fifth of the levels. It gave no value for 1 more. For impurities of all sorts it missed our pass mark in Ge, since it lacked over a fifth of the levels and it often mistook the change from one guest to another: 30 levels were 23% of the gap off on average, and mostly too high. The tests of the method as it's run here weren't blind: the calculation, and our rules for which values count, were refined after results on those cases had been seen, though nothing was fitted to them."}, "values": {"host_band_gap_eV": 0.7, "stable_charges": [3, 1, 0], "transition_levels": [{"charges": "+3/+1", "above_valence_band_eV": 0.37, "below_conduction_band_eV": 0.32}, {"charges": "+1/0", "rests_on": "a hydrogen-like model with r²SCAN's band mass", "above_valence_band_eV": 0.7, "below_conduction_band_eV": 0.0, "kind": "shallow donor"}]}}}, "agreement": "The functionals r²SCAN+rVV10, HSE06 and DD-RSH-CAM agree that this defect can turn positive (a donor level), and that it is stable at a charge of +3, +1 and 0. A level counts here however deep it is, and needn't dope the crystal. Of the levels that can be compared, (+3/+1) differs most: r²SCAN+rVV10, HSE06 and DD-RSH-CAM put it 56%, 58% and 53% of the way up their gaps, and differ by 5% of the gap. These results aren't independent: the hybrids start from r²SCAN+rVV10's structures and spins, or from each other's, and try no other charge, and r²SCAN+rVV10 takes HSE06's band edges.", "formation_energy_from_the_elements_in_mid_gap": {"about": "The guest comes from its element at 0 K, and any atom that it replaces returns to its own, so no compound limits their chemical potentials. The Fermi level is in the middle of HSE06's gap, and each method has its own lowest charge there. The elements have r²SCAN's structures and magnetic orders in each method, but for weak moments and moves worth under 0.05 eV, and any change that r²SCAN found in a larger supercell is added in each. Unless it's noted otherwise, the r²SCAN and rev-vdW-DF2 values are VASP's, shifted by our DFT code's difference from it on single points in r²SCAN. The HSE06 value comes from the same code and supercells as its levels, with no dispersion forces. The rev-vdW-DF2 value comes from single points in VASP on r²SCAN's structures and spins, at each charge within 0.5 eV of the lowest in r²SCAN. HSE06's and rev-vdW-DF2's formation energies haven't been checked against measurements.", "r²SCAN+rVV10": {"program": "VASP, shifted towards our DFT code", "charge": 3, "energy_eV": 2.25}, "HSE06": {"program": "our DFT code", "charge": 3, "energy_eV": 2.13, "by_charge_with_fermi_level_at_valence_band_top_eV": {"+3": 0.84, "+1": 1.84}}, "rev-vdW-DF2": {"program": "VASP, shifted towards our DFT code", "charge": 3, "energy_eV": 2.27}, "agreement": {"on_the_sign": "they agree", "spread_eV": 0.14, "spread_as_percent_of_the_mean_size": 6}}, "explaining_quantities": {"about": "These are for the first supercell, and the charges that came out stable, except those whose energy is only an estimate. Each functional relaxes from the last one's structure, and stops once it's predicted to gain under 8 meV more (16 in r²SCAN, after its first step), so distances may be a few hundredths of an Å off its own minimum, or still the last one's. One k-point can split bonds that should be equal, by as much as 6% for a soft centre in a narrow gap, and so a splitting of that size doesn't show a real distortion. A guest's move off its site may be false too. Orbitals are Kohn–Sham ones at the supercell's one k-point, which misses the band edges, and count from that functional's own valence-band top with no correction for the cell's charge, so they aren't transition levels. The nearest atoms needn't all be bonded.", "host_band_edges_on_r²SCAN+rVV10's_structure_with_the_mean_potentials_aligned": {"r²SCAN+rVV10": {"valence_band_top_eV": 0.0, "conduction_band_bottom_eV": 0.66}, "HSE06": {"valence_band_top_eV": -0.18, "conduction_band_bottom_eV": 0.66}}, "host_static_permittivity_in_r²SCAN_principal_values": [23.5, 102.9, 102.9], "r²SCAN+rVV10": {"moments_and_shares": "within VASP's atomic spheres", "by_charge": {"+3": {"nearest_atoms_Å": {"Te": [2.29, 2.29, 2.33, 2.34]}, "largest_move_of_a_host_atom_Å": 0.4, "the_cell's_moment_μB": 0, "highest_filled_orbital": {"eV": -0.34, "percent_on_the_guest": 0}, "lowest_empty_orbital": {"eV": 0.78, "percent_on_the_guest": 7}}, "+1": {"nearest_atoms_Å": {"Te": [2.3, 2.32, 2.33], "Bi": [2.45]}, "largest_move_of_a_host_atom_Å": 1.37, "the_cell's_moment_μB": 0, "highest_filled_orbital": {"eV": 0.06, "percent_on_the_guest": 3}, "lowest_empty_orbital": {"eV": 1.13, "percent_on_the_guest": 2}}}}, "HSE06": {"moments_and_shares": "Hirshfeld's and Voronoi's, in our DFT code", "by_charge": {"+3": {"nearest_atoms_Å": {"Te": [2.27, 2.28, 2.31, 2.31]}, "largest_move_of_a_host_atom_Å": 0.43, "the_cell's_moment_μB": 0, "highest_filled_orbital": {"eV": -0.33, "percent_on_the_guest": 1}, "lowest_empty_orbital": {"eV": 1.14, "percent_on_the_guest": 6}}, "+1": {"nearest_atoms_Å": {"Te": [2.29, 2.31, 2.32], "Bi": [2.43]}, "largest_move_of_a_host_atom_Å": 1.39, "the_cell's_moment_μB": 0, "highest_filled_orbital": {"eV": 0.06, "percent_on_the_guest": 4}, "lowest_empty_orbital": {"eV": 1.43, "percent_on_the_guest": 1}}}}, "DD-RSH-CAM": {"moments_and_shares": "Hirshfeld's and Voronoi's, in our DFT code", "by_charge": {"+3": {"nearest_atoms_Å": {"Te": [2.28, 2.29, 2.33, 2.33]}, "largest_move_of_a_host_atom_Å": 0.41, "the_cell's_moment_μB": 0, "highest_filled_orbital": {"eV": -0.36, "percent_on_the_guest": 1}, "lowest_empty_orbital": {"eV": 0.89, "percent_on_the_guest": 6}}, "+1": {"nearest_atoms_Å": {"Te": [2.3, 2.31, 2.33], "Bi": [2.44]}, "largest_move_of_a_host_atom_Å": 1.39, "the_cell's_moment_μB": 0, "highest_filled_orbital": {"eV": 0.02, "percent_on_the_guest": 4}, "lowest_empty_orbital": {"eV": 1.24, "percent_on_the_guest": 2}}}}}, "structure": {"host": {"relaxed_in": "r²SCAN+rVV10", "relaxed_by": "our DFT code", "cell": {"a": 4.395, "c": 31.38}, "sites": [["Bi", "6c", 0, 0, 0.3984], ["Te", "3a", 0, 0, 0], ["Te", "6c", 0, 0, 0.2137]], "starting_structure": "a measured one from the Crystallography Open Database"}, "defect_in_r²SCAN+rVV10": {"supercell_vectors_Å": [[-10.987, 3.806, 0.0], [-2.197, 6.344, -10.46], [-2.197, -8.881, -10.46]], "the_16_nearest_atoms_from_the_guest_by_charge_Å": {"+3": [["Te", 0.03, 0.07, 2.29], ["Te", -0.05, -2.21, -0.59], ["Te", -1.93, 1.12, -0.69], ["Te", 1.94, 1.1, -0.69], ["Bi", 2.17, -1.35, -2.56], ["Bi", -2.24, -1.24, -2.59], ["Bi", 0.03, 2.62, -2.62], ["Te", 0.02, 0.04, -4.6], ["Bi", -2.31, -1.32, 3.82], ["Bi", 2.35, -1.36, 3.82], ["Bi", 0.08, 2.82, 3.83], ["Te", 2.23, -3.75, 2.01], ["Te", -4.35, 0.08, 2.07], ["Te", -2.19, -3.76, 2.08], ["Te", -2.14, 3.92, 2.04], ["Te", 4.45, 0.06, 2.08]], "+1": [["Te", -0.04, -2.17, -0.75], ["Te", -1.86, 1.16, -0.77], ["Te", 1.92, 1.1, -0.72], ["Bi", -0.02, 0.0, 2.45], ["Bi", 2.19, -1.27, -2.99], ["Bi", -2.18, -1.2, -3.07], ["Bi", 0.08, 2.59, -3.04], ["Te", -2.56, -1.57, 2.9], ["Te", 2.54, -1.5, 2.97], ["Te", 0.06, 2.99, 3.0], ["Bi", -4.37, 0.0, 1.04], ["Bi", 2.21, -3.8, 1.06], ["Bi", -2.12, 3.87, 1.1], ["Bi", 4.45, -0.04, 1.09], ["Bi", -2.25, -3.88, 1.05], ["Bi", 2.24, 3.9, 1.13]]}}}, "notes": {"on all the methods": ["Charges from +3 to −3 were calculated, in a supercell of 50 atoms whose images lie 11.6 Å apart. There, at one mean-value k-point, away from Γ, VASP relaxed 144 defect structures with PBEsol, and then, with r²SCAN+rVV10, the best at each charge that the defect held. A relaxation stops, often at its first step in the second functional, once it is predicted to gain under 4 meV more in the first or 8 meV in the second (16 after its first step), and that gain is counted. One that runs out of steps may have up to 50 meV left. The size correction (after Kumagai and Oba) uses a static permittivity of 23 to 103 by axis. Of the structures in PBEsol, 72 began from random places, at charges of +3, +2, +1, −1, −2 and −3, and four of these came to no usable end. Where PBEsol left other forms near the best there, the lowest few were relaxed in r²SCAN+rVV10 too. Last, nine in PBEsol began from the best structure of a nearby charge. That stage, with its finds carried to nearby charges, lowered the first supercell's own state by 0.31 eV at 0 and 0.25 eV at −1.", "Only its likeliest places and some random ones were calculated, so a lower one may have been missed.", "A guest that takes a host atom's site, and leaves that atom between the others, can count as this defect too, but the search often misses such forms. The values aren't compared with those of the two as separate defects, which may cost less.", "Only the nearest neighbours are listed, so longer bonds may be left out.", "Every value leaves out spin–orbit coupling, which in r²SCAN+rVV10 narrows the host's gap by 0.60 eV (88%).", "The host was relaxed with its symmetry kept. On a coarser k-mesh that both codes took, VASP's gap with the supercell's PAW files differs from our DFT code's in HSE06 by −0.060 eV (−7.1%), and in DD-RSH-CAM by −0.023 eV (−3.4%). The conduction-band bottom is set by our DFT code's gap, so depths below it from VASP's cells would change by as much against VASP's own.", "DD-RSH-CAM's share of exact exchange comes from the electronic permittivity in r²SCAN, and wasn't made self-consistent. Fitted to the screening in the random-phase approximation on r²SCAN's bands, its inverse range is 1.16 Å⁻¹.", "Spin–orbit coupling closes the host's gap in r²SCAN, or nearly does, and may invert its bands, so that gap's change may understate how far the edges move.", "The search can still miss a lower structure. In 91 settled defects of a random sample, twelve further random starting structures at each charge that they held lowered the least energy at some Fermi level by over 0.1 eV in 11, in r²SCAN's first supercell. The median of those falls was 0.4 eV (17% of the gap), and the largest 1.9 eV. Counting unstable charges too, 27 of 424 states fell by over 0.1 eV. This record's values include no such further random structures.", "At a charge of 0 and −1, the stage with random starts replaced the search's earlier state, for a gain of under 0.5 eV. That earlier state didn't go on to any larger supercell or hybrid, where it could be the lower. ", "To scale any error here, 0.1 eV is 12% of this crystal's gap in HSE06. The tests and other runs of ours that the methods' notes cite mostly used earlier builds of the programs."], "on r²SCAN+rVV10": ["Aligned by the mean electrostatic potential, HSE06's valence-band top lies 0.18 eV below r²SCAN+rVV10's, and its conduction-band bottom level with r²SCAN+rVV10's, whose gap is 0.66 eV with the supercell's settings. Unless it is said below, a deep level stays put while those edges move, so its depth changes by that edge's shift.", "With r²SCAN+rVV10, VASP also relaxed the states that are stable or nearly so in a larger supercell, of 95 atoms whose images lie 15.2 Å apart, and corrected them likewise. That changed their energies by −0.03 eV at +3, −0.11 eV at +2, −0.20 eV at +1, −0.05 eV at −1, −0.25 eV at −2 and +0.01 eV at −3. In that cell they and the perfect crystal were last relaxed with four k-points in place of one, which by itself changed their energies by up to 0.28 eV, except that a state with a trapped or a widely spread carrier kept one, and takes that change from a state without it. The results include those changes, while the structures and the relaxation that follows a capture are the first cell's. Any other charge takes the change of the nearest one that was repeated. Counting from the valence-band top, the first cell alone gave (+3/+1) at 0.55 eV; (+1/0) shallow, under 0.01 eV from the conduction-band bottom by a hydrogen-like model.", "The level (+3/+1) takes more than one electron at once (negative U), and there the charge +2 lies 0.20 eV higher. The level (+1/0) is shallow: no deeper state of its electron was found by a search that began in PBEsol, and a hydrogen-like model with a calculated band mass of 0.18 free-electron masses binds it by under 0.01 eV.", "At a charge of +3, it has 4 Te at 2.29 to 2.34 Å. At a charge of +1, it has 3 Te at 2.30 to 2.33 Å and 1 Bi at 2.45 Å, and one Bi atom has moved 1.4 Å away from it.", "At a charge of −3 it or the atoms near it can rearrange, but the best such structure that was found misses being stable by 0.30 eV where it comes nearest: it has 1 Te at 2.16 Å and 3 Bi at 2.38 Å, and one Te atom has moved 1.0 Å away from it.", "At a charge of +2 the defect can capture an electron from the conduction-band bottom, which frees 0.58 eV. The atoms then rearrange, by 30.3 amu^½ Å in mass-weighted distance, and give 0.51 eV to phonons, so the emission peaks at 0.07 eV. Of that relaxation, 0.03 eV is the correction for the cell's size, mostly for the ions' polarisation beyond it. The motion and its forces are only those within the cell. An atom moves by 1.5 Å or more, even to the nearest copy of the final structure. Any error in HSE06's gap passes into these energies. So this capture's relaxation probably includes a step from one well to another, which one pair of parabolas doesn't describe, and no phonon energy, Huang–Rhys factor, barrier or width is given. This capture is at the level (+2/+1), 0.26 eV above the valence-band top and 0.58 eV below the conduction-band bottom. That isn't among the levels above, since the state at a charge of +2 misses being stable by 0.20 eV where it comes nearest. In that state, with one unpaired electron and 37% of the atoms' spin on one Bi and one B, it has 4 Te at 2.28 to 2.36 Å. By these energies so much of what the capture frees goes to phonons that it would hardly give light, so its peak is only for information. In our tests of an earlier version of this method in GaN, emission peaks were 0.15 to 0.9 eV too low, or 4 to 26% of its gap.", "With the Fermi level at the valence-band top, the formation energy is 3.98 eV at a charge of −1 and 4.66 eV at −2. By these runs those charges are never stable, and in a larger cell the defect may not keep them.", "The chemical potentials rest on energies at 0 K in r²SCAN+rVV10, by our DFT code, of the elements, the host and any competing phases, each relaxed within its symmetry and searched for lower magnetic states in small cells. Those phases were picked from lists of known and predicted crystals by earlier calculations and learned potentials' estimates, so one may have been missed. Unmeasured cells that seem to be only the host with a little of the guest weren't counted."], "on HSE06": ["Our DFT code then relaxed the perfect cell and nine of the defect's structures in HSE06, on the same lattice but without dispersion forces. The perfect cell's atoms moved by up to 0.03 Å, which gained 0.03 eV, and the defect's structures were given the same moves beforehand. The valence-band top and the gap of 0.86 eV are HSE06's by our DFT code for the crystal's own cell, whose atoms were relaxed likewise, but on a k-mesh and with its symmetry kept. That widened the gap by 0.02 eV.", "At each structure's end our DFT code searched for a lower electronic state, with the net spin free. The atoms were held in that search, so it can miss a state that is lower only once they have moved. For the states that count it found none more than 0.03 eV lower.", "With r²SCAN+rVV10, VASP also relaxed the states that are stable or nearly so in a larger supercell, of 95 atoms whose images lie 15.2 Å apart, and corrected them likewise. That changed their energies by −0.03 eV at +3, −0.11 eV at +2, −0.20 eV at +1, −0.05 eV at −1, −0.25 eV at −2 and +0.01 eV at −3. In that cell they and the perfect crystal were last relaxed with four k-points in place of one, which by itself changed their energies by up to 0.28 eV, except that a state with a trapped or a widely spread carrier kept one, and takes that change from a state without it. HSE06 wasn't run in that cell, and its energies at those charges are given the same changes. Any other charge takes the change of the nearest one that was repeated.", "As the Fermi level rises through the gap, the defect's charge goes from +3 to +1, then 0. (+3/+1) lies 0.50 eV above the valence-band top and 0.36 eV below the conduction-band bottom. It takes more than one electron at once (negative U), and there the charge +2 lies 0.24 eV higher. (+1/0) is shallow: no deeper state of its electron was found, and a hydrogen-like model with a calculated band mass of 0.18 free-electron masses binds it by under 0.01 eV. No negative state was found to be stable in the gap (though the crossing (+1/−3) lies only 0.07 eV inside the conduction band).", "Counting from the valence-band top, the study from r²SCAN+rVV10's energies, in HSE06's gap of 0.84 eV on r²SCAN's structure, has (+3/+1) at 0.47 eV; (+1/0) shallow, under 0.01 eV from the conduction-band bottom by a hydrogen-like model.", "At a charge of +3, it has 4 Te at 2.27 to 2.31 Å. At a charge of +1, it has 3 Te at 2.29 to 2.32 Å and 1 Bi at 2.43 Å, and one Bi atom has moved 1.4 Å away from it.", "At a charge of −3 it can rearrange, but the best such structure that was found misses being stable by 0.29 eV where it comes nearest: it has 1 Te at 2.15 Å and 3 Bi at 2.37 Å, and one Te atom has moved 1.0 Å away from it.", "The defect's own relaxation in HSE06 gained 0.04 eV at +3, 0.07 eV at +2, 0.01 eV at +1, 0.01 eV at 0, 0.02 eV at −1, 0.02 eV at −2 and 0.02 eV at −3.", "The following capture's numbers are only for information, and aren't settled, since one of its two states isn't counted as stable. At a charge of +2 the defect can capture an electron from the conduction-band bottom, which frees 0.60 eV. The atoms then rearrange, by 30.8 amu^½ Å in mass-weighted distance, and give 0.59 eV to phonons, so the emission peaks at 0.01 eV. Of that relaxation, 0.03 eV is the correction for the cell's size, mostly for the ions' polarisation beyond it. The motion and its forces are only those within the cell. An atom moves by 1.5 Å or more, even to the nearest copy of the final structure. Any error in HSE06's gap passes into these energies. So this capture's relaxation probably includes a step from one well to another, which one pair of parabolas doesn't describe, and no phonon energy, Huang–Rhys factor, barrier or width is given. This capture is at the level (+2/+1), 0.26 eV above the valence-band top and 0.60 eV below the conduction-band bottom. That isn't among the levels above, since the state at a charge of +2 misses being stable by 0.24 eV where it comes nearest. In that state, with one unpaired electron and 30% of the atoms' spin on one Bi, it has 4 Te at 2.24 to 2.32 Å.", "These further numbers aren't settled. Another state at a charge of 0 isn't counted, since some of the charge is in a band. If it is counted, then by HSE06's own states, at +3, +2, +1, 0, −1, −2 and −3, (+1/0) lies 0.53 eV inside the conduction band. The energy of so spread an electron depends on the cell. At its one k-point, the perfect crystal's lowest empty level lies 0.58 eV above the conduction-band bottom, and the electron gains up to 0.07 eV by exchange with itself.", "A shallow level's depth isn't the hybrid's own, since the model takes the mass and permittivity that the study in r²SCAN used."], "on DD-RSH-CAM": ["Our DFT code then relaxed the perfect cell and nine of the defect's structures in DD-RSH-CAM, on the same lattice but without dispersion forces. The perfect cell's atoms hardly moved. The valence-band top and the gap of 0.70 eV are DD-RSH-CAM's by our DFT code for the crystal's own cell, whose atoms were relaxed likewise, but on a k-mesh and with its symmetry kept. That hardly changed the gap. DD-RSH-CAM's share of exact exchange falls from 100% at short range to 4% at long range, which is the inverse of the crystal's electronic permittivity, and is half way between at 0.4 Å.", "At each structure's end our DFT code searched for a lower electronic state, with the net spin free. The atoms were held in that search, so it can miss a state that is lower only once they have moved. For the states that count it found none more than 0.03 eV lower.", "With r²SCAN+rVV10, VASP also relaxed the states that are stable or nearly so in a larger supercell, of 95 atoms whose images lie 15.2 Å apart, and corrected them likewise. That changed their energies by −0.03 eV at +3, −0.11 eV at +2, −0.20 eV at +1, −0.05 eV at −1, −0.25 eV at −2 and +0.01 eV at −3. In that cell they and the perfect crystal were last relaxed with four k-points in place of one, which by itself changed their energies by up to 0.28 eV, except that a state with a trapped or a widely spread carrier kept one, and takes that change from a state without it. DD-RSH-CAM wasn't run in that cell, and its energies at those charges are given the same changes. Any other charge takes the change of the nearest one that was repeated.", "As the Fermi level rises through the gap, the defect's charge goes from +3 to +1, then 0. (+3/+1) lies 0.37 eV above the valence-band top and 0.32 eV below the conduction-band bottom. It takes more than one electron at once (negative U), and there the charge +2 lies 0.18 eV higher. (+1/0) is shallow: no deeper state of its electron was found, and a hydrogen-like model with a calculated band mass of 0.18 free-electron masses binds it by under 0.01 eV. No negative state was found to be stable in the gap (though the crossing (+1/−2) lies only 0.11 eV inside the conduction band).", "Counting from the valence-band top, the study from r²SCAN+rVV10's energies, in HSE06's gap of 0.8 eV, has (+3/+1) at 0.47 eV; (+1/0) shallow, under 0.01 eV from the conduction-band bottom by a hydrogen-like model. That puts (+3/+1) 0.38 eV below HSE06's conduction-band bottom.", "At a charge of +3, it has 4 Te at 2.28 to 2.33 Å. At a charge of +1, it has 3 Te at 2.30 to 2.33 Å and 1 Bi at 2.44 Å, and one Bi atom has moved 1.4 Å away from it.", "At a charge of −3 it can rearrange, but the best such structure that was found misses being stable by 0.46 eV where it comes nearest: it has 1 Te at 2.16 Å and 3 Bi at 2.38 Å, and one Te atom has moved 1.0 Å away from it.", "The defect's own relaxation in DD-RSH-CAM gained 0.01 eV at +3, 0.01 eV at +2, 0.01 eV at +1, 0.01 eV at 0, 0.01 eV at −1, 0.01 eV at −2 and 0.01 eV at −3.", "The following capture's numbers are only for information, and aren't settled, since one of its two states isn't counted as stable. At a charge of +2 the defect can capture an electron from the conduction-band bottom, which frees 0.51 eV. The atoms then rearrange, by 30.5 amu^½ Å in mass-weighted distance, and give 0.44 eV to phonons, so the emission peaks at 0.07 eV. Of that relaxation, 0.03 eV is the correction for the cell's size, mostly for the ions' polarisation beyond it. The motion and its forces are only those within the cell. An atom moves by 1.5 Å or more, even to the nearest copy of the final structure. Any error in DD-RSH-CAM's gap passes into these energies. So this capture's relaxation probably includes a step from one well to another, which one pair of parabolas doesn't describe, and no phonon energy, Huang–Rhys factor, barrier or width is given. This capture is at the level (+2/+1), 0.19 eV above the valence-band top and 0.51 eV below the conduction-band bottom. That isn't among the levels above, since the state at a charge of +2 misses being stable by 0.18 eV where it comes nearest. In that state, with one unpaired electron, it has 4 Te at 2.27 to 2.35 Å.", "These further numbers aren't settled. Another state at a charge of 0 isn't counted, since some of the charge is in a band. If it is counted, then by DD-RSH-CAM's own states, at +3, +2, +1, 0, −1, −2 and −3, (+1/0) lies 0.51 eV inside the conduction band. The energy of so spread an electron depends on the cell. At its one k-point, the perfect crystal's lowest empty level lies 0.57 eV above the conduction-band bottom, and the electron gains up to 0.07 eV by exchange with itself.", "A shallow level's depth isn't the hybrid's own, since the model takes the mass and permittivity that the study in r²SCAN used."]}, "run_times": ["HSE06 single point, with a search for lower states, in our DFT code, 2 runs (50 to 51 atoms): 259 to 787 s each on 8 vCPUs (Intel Xeon).", "HSE06 relaxation, with a search for lower states, in our DFT code, 11 runs (50 to 51 atoms): 375 to 1,714 s each on 8 vCPUs (Intel Xeon).", "HSE06 band edges of the host in our DFT code, 2 runs (5 atoms): 8 to 13 s each on 16 vCPUs (AMD EPYC, Intel Xeon).", "HSE06 relaxation of the host's own cell in our DFT code (5 atoms): 56 s on 8 vCPUs (Intel Xeon).", "DD-RSH-CAM single point, with a search for lower states, in our DFT code, 2 runs (50 to 51 atoms): 387 to 620 s each on 8 vCPUs (Intel Xeon).", "DD-RSH-CAM relaxation, with a search for lower states, in our DFT code, 11 runs (50 to 51 atoms): 505 to 2,260 s each on 8 vCPUs (Intel Xeon).", "DD-RSH-CAM band edges of the host in our DFT code (5 atoms): 8 s on 16 vCPUs (AMD EPYC).", "DD-RSH-CAM relaxation of the host's own cell in our DFT code (5 atoms): 15 s on 8 vCPUs (AMD EPYC).", "HSE06 single point of a reference in our DFT code (12 atoms): 18 s on 8 vCPUs (AMD EPYC).", "r²SCAN+rVV10 single point, with a search for lower states, in our DFT code, 3 runs (50 to 51 atoms): 87 to 236 s each on 8 vCPUs (Intel Xeon).", "r²SCAN+rVV10 single point of a reference in our DFT code (12 atoms): 3 s on 8 vCPUs (AMD EPYC)."]}